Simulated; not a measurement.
{"formula": "KMgAsO4·6H2O", "space_group": "Pmn2_1", "property": "refractive index and optical absorption", "method": {"name": "r²SCAN+rVV10 by independent particles, moved to HSE06's gap, without excitons, local fields, phonons or spin–orbit coupling", "program": "dft", "known_error": "In our tests on 54 crystals with direct gaps over 1.2 eV, it missed the refractive index measured below the gap by 3% on average, while Abbe numbers were about a quarter too high, and absorption near the edge was often only half the measured."}, "notes": ["Local fields would lower the index and the absorption most for light polarised perpendicular to its layers. In our tests on four layered semiconductors, that index less the one within the layers was 0.2 to 0.6 too high, so a large birefringence may be half the real one, and a small one many times too small or of the wrong sign.", "The remaining notes are on the crystal's structure and ground state.", "The gap in r²SCAN+rVV10 is typically 20 to 30% too narrow, by our tests."], "values": {"refractive_index_at_long_wavelengths": 1.51, "electronic_permittivity": 2.28, "refractive_index_at_589_nm": 1.52, "refractive_index_at_589_nm_by_polarisation": {"along a": 1.53, "along b": 1.52, "along c": 1.51}, "birefringence_at_long_wavelengths": 0.017, "birefringence_at_589_nm": 0.016, "abbe_number": 66, "onset_of_direct_absorption_at_1_per_μm_eV": 6.72, "onset_above_band_gap_eV": 0.75, "onset_of_direct_absorption_at_10_per_μm_eV": 7.19, "direct_absorption_at_589_nm_per_μm": 0, "efficiency_of_an_ideal_solar_cell_0.5_μm_thick_by_direct_absorption_percent": 0.0}, "structure": {"cell": {"a": 7.19, "b": 6.21, "c": 10.773}, "sites": [["K", "2a", 0, 0.0976, -0.0052], ["Mg", "2a", 0, 0.1382, 0.3254], ["H", "4b", 0.1016, 0.7937, 0.4681], ["H", "4b", 0.1113, 0.4905, 0.1968], ["H", "4b", 0.1812, 0.8937, 0.6961], ["H", "4b", 0.1846, 0.6647, 0.9147], ["H", "4b", 0.1899, 0.2905, 0.5293], ["H", "4b", 0.2446, 0.865, 0.2054], ["As", "2a", 0, 0.501, 0.7235], ["O", "2a", 0, 0.3975, 0.2067], ["O", "2a", 0, 0.505, 0.8803], ["O", "2a", 0, 0.7542, 0.6654], ["O", "2a", 0, 0.8305, 0.4134], ["O", "4b", 0.1928, 0.3741, 0.6712], ["O", "4b", 0.2042, 0.0182, 0.2107], ["O", "4b", 0.2138, 0.2377, 0.4431]], "relaxed_in": "r²SCAN+rVV10", "starting_structure": "a calculated one from the Materials Project"}, "ground_state": {"method": "r²SCAN+rVV10", "program": "dft", "energy_above_hull_meV_per_atom": 22, "magnetic_order": "none"}, "notes_on_the_results": {"notes": ["Every transition is moved up by 1.29 eV, which makes the least direct gap 6.02 eV, as in HSE06. The band gap in HSE06 is 5.97 eV, and without phonons nothing is absorbed between the two.", "The transition across r²SCAN+rVV10's least direct gap, at Γ, is weak: its Kane energy 2|p|²/m is 0.04 eV, as a mean over polarisations (0.11 along a, 0.01 along b and 0.00 along c). That is summed over the 3 transitions within about 0.03 eV of the lowest. The first transition at that point whose mean Kane energy is 1 eV or more lies 0.68 eV higher.", "Direct absorption that is under 1 per μm, but can still matter in a thick piece, begins at the least direct gap of 6.02 eV.", "Some polarisation reaches 1 per μm at 6.69 eV, and at 6.78 eV all of them do, a spread of 0.09 eV. By axis, it is first reached at 6.73 eV along a, 6.78 eV along b and 6.69 eV along c.", "Up to 13 eV, the mean ε₂, smoothed, has peaks of 1.2 at 8.3 eV, 1.1 at 9.2 eV and 1.8 at 10.7 eV.", "The onsets share the error of HSE06's gap. In our tests on crystals other than halides to which it gave 4 to 6 eV, HSE06 missed 14 measured band gaps by 0.4 eV on average, nearly always too narrow, and 28 edges of absorption by as much, either way."]}, "run_times": {"this_property": ["HSE06 single point with band energies (50 atoms, 18 k-points, bands at 7 k-points): 66 s on 16 vCPUs (AMD EPYC).", "r²SCAN+rVV10 single point with independent-particle optics, 2 runs (50 atoms, 36 k-points): 27 s (1 k-point for the optics, 81 empty bands) and 3.5 min (119 empty bands) on 16 vCPUs (AMD EPYC).", "Together these used 80 vCPU-minutes."]}}